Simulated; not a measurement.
{"formula": "Ba2MgBiAs", "space_group": "Cmc2_1", "property": "lattice thermal conductivity", "of": {"temperature_K": 300}, "method": {"name": "the phonons' Boltzmann equation with three-phonon, four-phonon and isotope scattering, and wave-like tunnelling between branches, on forces from r²SCAN+rVV10", "program": "The DFT code, phono3py 4.13 and FourPhonon 1.3, with our own scripts for the force constants", "known_error": "In our test of r²SCAN near 300 K on 44 crystals that are bonded in three dimensions, it lay typically 13% above single crystals' measured values and 50% above polycrystals', and one in ten was off by a factor of 2."}, "notes": ["The crystal is taken as perfectly ordered, and any mixing of its elements on one kind of site, as in a solid solution, would usually lower the conductivity, and greatly if their masses differ widely.", "The conductivity is a mean over directions, for the perfect lattice as it is at 0 K, whether or not that survives to this temperature.", "The force constants were fitted to the forces in 142 randomly displaced supercells, with Born charges found by perturbation theory with r²SCAN.", "The strongest bonds set the cubic forces' share, which says little of a loosely held atom.", "The carriers' medians are weighted by the heat that each mode carries, and that of the free path needn't be the product of the other two. These medians follow whichever modes still carry the heat, so more scattering can raise them.", "The carriers' speed along a direction is only its part that way, and the figures that name no direction are of the mean.", "Branches are counted from the lowest at each wavevector.", "The phonons' mesh has 810 wavevectors, and a listed mode's share of the heat is that of all its equivalent wavevectors together. The modes nearest Γ also stand for the longer waves that the mesh misses, so their shares, and those of the lowest frequencies, depend on the mesh.", "Tunnelling between branches is in the conductivity, and is left out of the shares of the heat and of the medians.", "An element's sites are numbered in the order in which the structure lists them.", "Wavevectors q are in the reciprocal axes of the conventional cell. After ≡ comes the shortest equivalent one.", "The vibrations are calculated without spin–orbit coupling, which can shift them with such heavy atoms.", "The remaining notes are on the crystal's structure and ground state.", "The ground state's two gaps alone don't show whether spin–orbit coupling has inverted the bands.", "Without spin–orbit coupling, the gap in r²SCAN+rVV10 of a compound of Pb, Bi or Po can be far wider than the real one, as it is in PbTe and Bi₂Te₃.", "With spin–orbit coupling a gap in r²SCAN+rVV10 is usually too narrow, unless the bands are inverted, so it needn't be nearer the real one than the gap without."], "values": {"conductivity_W_per_m_K": 2.0, "conductivity_by_axis_W_per_m_K": {"a": 2.8, "b": 1.2, "c": 1.9}, "isotopically_pure_conductivity_W_per_m_K": 2.0, "conductivity_in_100_nm_grains_W_per_m_K": 1.4, "conductivity_by_axis_within_one_100_nm_grain_W_per_m_K": {"a": 2.0, "b": 0.75, "c": 1.3}, "frequency_below_which_heat_is_carried_in_100_nm_grains_cm-1": {"50%": 43, "90%": 97}, "percent_of_heat_by_the_lowest_three_branches_in_100_nm_grains": 57, "lattice_thermal_diffusivity_mm2_per_s": 1.8, "isochoric_heat_capacity_MJ_per_m3_K": 1.12, "heat_carriers": {"median_free_path_nm": 27, "median_speed_km_per_s": 1.5, "median_lifetime_ps": 17, "percent_of_heat_capacity_that_carries_half_the_heat": 1.7}, "heat_carriers_along_the_best_direction": {"median_speed_km_per_s": 1.3, "median_lifetime_ps": 15, "percent_of_heat_capacity_that_carries_half_the_heat": 1.4}, "heat_carriers_along_the_worst_direction": {"median_speed_km_per_s": 1.2, "median_lifetime_ps": 26, "percent_of_heat_capacity_that_carries_half_the_heat": 0.27}, "frequency_below_which_heat_is_carried_cm-1": {"50%": 32, "90%": 81}, "percent_of_heat_by_frequency_cm-1": {"0 to 20": 25, "20 to 40": 34, "40 to 60": 20, "60 to 80": 10, "80 to 100": 4, "100 to 120": 3, "over 120": 3}, "percent_of_heat_by_branch": {"1": 24, "2": 20, "3": 24, "4": 8, "5": 3, "6": 2, "7 to 30": 19}, "modes_that_carry_the_most_heat": [{"branch": 3, "at": "q = (1/15, 0, 0)", "equivalent_wavevectors": 2, "frequency_cm-1": 16, "speed_km_per_s": 3.4, "lifetime_ps": 120, "percent_of_heat": 3.4}, {"branch": 3, "at": "q = (0, 0, 1/9)", "equivalent_wavevectors": 2, "frequency_cm-1": 14, "speed_km_per_s": 3.2, "lifetime_ps": 140, "percent_of_heat": 3.1}, {"branch": 3, "at": "q = (0, 1/3, 0)", "equivalent_wavevectors": 2, "frequency_cm-1": 19, "speed_km_per_s": 3.0, "lifetime_ps": 83, "percent_of_heat": 2.6}, {"branch": 3, "at": "q = (1/15, 0, 1/9)", "equivalent_wavevectors": 4, "frequency_cm-1": 23, "speed_km_per_s": 3.5, "lifetime_ps": 38, "percent_of_heat": 2.0}, {"branch": 1, "at": "q = (1/15, 0, 1/9)", "equivalent_wavevectors": 4, "frequency_cm-1": 12, "speed_km_per_s": 1.8, "lifetime_ps": 150, "percent_of_heat": 2.0}, {"branch": 3, "at": "q = (0, 1/3, 1/9)", "equivalent_wavevectors": 4, "frequency_cm-1": 23, "speed_km_per_s": 2.7, "lifetime_ps": 49, "percent_of_heat": 1.9}, {"branch": 2, "at": "q = (1/15, 1/3, 1/9)", "equivalent_wavevectors": 8, "frequency_cm-1": 17, "speed_km_per_s": 1.8, "lifetime_ps": 53, "percent_of_heat": 1.5}, {"branch": 1, "at": "q = (1/15, 1/3, 0)", "equivalent_wavevectors": 4, "frequency_cm-1": 14, "speed_km_per_s": 1.8, "lifetime_ps": 89, "percent_of_heat": 1.5}], "heat_capacity_weighted_anharmonic_linewidth_percent_of_frequency": 1.4, "cubic_forces_at_classical_thermal_displacements_percent_of_harmonic": 19, "four_phonon_percent_of_heat_carrying_phonons_scattering": 6, "tunnelling_percent_of_conductivity": 3}, "structure": {"cell": {"a": 4.736, "b": 17.723, "c": 8.577}, "sites": [["Ba", "4a", 0, 0.041, 0], ["Ba", "4a", 0, 0.2171, 0.3622], ["Mg", "4a", 0, 0.404, 0.153], ["Bi", "4a", 0, 0.4322, 0.7996], ["As", "4a", 0, 0.1644, 0.726]], "relaxed_in": "r²SCAN+rVV10", "starting_structure": "a calculated one from the Open Quantum Materials Database"}, "ground_state": {"method": "r²SCAN+rVV10", "program": "dft", "energy_above_hull_meV_per_atom": 23, "magnetic_order": "none"}, "notes_on_the_results": {"notes": ["The conductivity would be 7% higher without four-phonon scattering, and 2% lower in the relaxation-time approximation.", "Our own correction for the longest sound waves, which phono3py's mesh samples poorly, gives 10% of the conductivity.", "The grains' walls are taken to scatter every phonon. The conductivity in grains includes 0.06 W/(m K) of tunnelling, which was calculated again with the walls' scattering added to the modes' widths. The values by axis within one grain include tunnelling.", "Tunnelling isn't calculated again for the mean values without four-phonon scattering and with one isotope of each element, but is held at 0.06 W/(m K).", "By the fitted force constants, the lowest optical mode at Γ is 36 cm⁻¹, with 48% of its kinetic energy on Bi and 45% on Ba (28% on Ba2 and 17% on Ba1); and the lowest mode of the waves that double the cell, at the zone-boundary point q = (1, 0, 0) ≡ (0, 1, 0), is 23 cm⁻¹, moving the atoms mostly along c, with 54% of its kinetic energy on Bi and 37% on Ba (30% on Ba1). Under 40 cm⁻¹ the fit can be off by tens of cm⁻¹, and can hide a weak instability. A mode can be low because its atoms are heavy, so these shares needn't show which atom is held most loosely.", "A separate calculation of its harmonic spectrum, by frozen waves, found no imaginary mode at its own wavevectors."]}, "run_times": {"this_property": ["Drawing of randomly displaced supercells: 1 s on 4 vCPUs (AMD EPYC).", "r²SCAN+rVV10 single point, 146 runs: from 8 s (30 atoms, 8 k-points) to 30 s (50 atoms, 2×2×2 k-mesh) on 16 vCPUs, summing to 34 min.", "r²SCAN DFPT permittivity and Born charges with their ground state (10 atoms, 144 k-points, further k-points of its own for the field's response): 73 s on 16 vCPUs (AMD EPYC).", "phono3py and FourPhonon, phonon Boltzmann transport with three-phonon scattering and randomly sampled four-phonon processes, after a fit of force constants to given forces (10 atoms, 810 three-phonon q-points): 2.3 min on 16 vCPUs (AMD EPYC).", "Together these used 10 vCPU-hours."]}}